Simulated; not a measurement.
{"formula": "Ca4Sb2N", "space_group": "I4/mmm", "property": "Bader charges", "method": {"name": "r²SCAN+rVV10, with Bader's analysis of the density", "program": "our DFT code", "known_error": "In our tests on over 100 crystals, our DFT code's and VASP's mean charges of an element differed by 0.01 e in the median, and by about 0.3 e at most, in perchlorates, where our DFT code's match a calculation with all the electrons."}, "notes": ["Sites are numbered by element in the order of the structure's list, and are given only where an element's atoms differ by 0.05 e or more.", "A Bader charge is not an oxidation state: in a salt it's usually smaller, and in an alloy it also counts how the atoms share the space.", "Our own script averages the atoms' charges, and gives any maximum of the density on a bond between two like atoms of a non-metal or metalloid to those atoms.", "Electrons between the atoms, as in an electride, count as an atom's unless the density has a maximum there.", "The values leave out spin–orbit coupling."], "values": {"mean_charges_e": {"Ca": 1.4, "Sb": -1.84, "N": -1.89}, "charges_of_unlike_sites_e": {"Ca1": 1.36, "Ca2": 1.43}, "mean_basin_volumes_Å3": {"Ca": 14.4, "Sb": 52.1, "N": 18.7}}, "structure": {"cell": {"a": 4.756, "c": 15.949}, "sites": [["Ca", "4c", 0, 0.5, 0], ["Ca", "4e", 0, 0, 0.1583], ["Sb", "4e", 0, 0, 0.3591], ["N", "2a", 0, 0, 0]], "relaxed_in": "r²SCAN+rVV10", "starting_structure": "a calculated one from the Alexandria database"}, "ground_state": {"method": "r²SCAN+rVV10", "program": "our DFT code", "energy_above_hull_meV_per_atom": 58, "magnetic_order": "none"}, "run_times": {"this_property": ["Our DFT code, r²SCAN+rVV10 single point with Bader charges (7 atoms, 512 k-points): 32 s on 4 vCPUs (AMD EPYC)."]}}